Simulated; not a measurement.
{"formula": "Nb2VCo3", "space_group": "P6_3/mmc", "property": "magnetic ordering temperature, exchange couplings and magnons", "method": {"name": "r²SCAN linear response, with a classical Monte Carlo", "program": "The DFT code and UppASD 6.0.2"}, "notes": ["The spins are turned slightly, with all the electrons free to relax, and the energy is mapped on E = −Σ J e·e over pairs of unit vectors, so a positive J favours parallel spins.", "The model leaves out anisotropy, which can hold a collinear order against a small gain.", "The Curie–Weiss temperature is much rougher than an ordering temperature, and can have the wrong sign where couplings compete.", "A coupling's neighbours are the number of such pairs that an atom of its first site has, on average.", "The remaining notes are on the crystal's structure and ground state.", "r²SCAN puts the magnetic metals Cr, Fe and Co too low in energy beside many of their compounds, so one that has been made can seem unstable, most of all where that element is among its competing phases.", "r²SCAN can give a metal moments that are too large, or that the real one lacks, and can choose the wrong order."], "caution": "Some of these results are doubtful; see the notes after them.", "structure": {"cell": {"a": 4.898, "c": 7.65}, "sites": [["Nb", "4f", "1/3", "2/3", 0.0634], ["V", "2a", 0, 0, 0], ["Co", "6h", 0.8283, 0.6566, 0.25]], "relaxed_in": "r²SCAN", "starting_structure": "a calculated one from the Open Quantum Materials Database"}, "values": {"curie_temperature_K": null, "mean_field_temperature_K": null, "curie_weiss_temperature_K": 176, "model_keeps_the_order": false, "magnon_bandwidth_meV": null, "mean_spins_with_what_they_induce_μB": {"Co": 1.24}, "chief_couplings": [{"pair": "Co–Co", "distance_Å": 2.37, "neighbours": 1.33, "spins": "opposed", "J_meV": -21.1}, {"pair": "Co–Co", "distance_Å": 2.37, "neighbours": 0.667, "spins": "parallel", "J_meV": 11.6}, {"pair": "Co–Co", "distance_Å": 2.52, "neighbours": 0.667, "spins": "parallel", "J_meV": 21.2}, {"pair": "Co–Co", "distance_Å": 2.52, "neighbours": 1.33, "spins": "opposed", "J_meV": -4.3}, {"pair": "Co–Co", "distance_Å": 4.09, "neighbours": 1.33, "spins": "parallel", "J_meV": -1.5}, {"pair": "Co–Co", "distance_Å": 4.09, "neighbours": 2.67, "spins": "opposed", "J_meV": -0.7}, {"pair": "Co–Co", "distance_Å": 4.24, "neighbours": 1.33, "spins": "parallel", "J_meV": 15.1}, {"pair": "Co–Co", "distance_Å": 4.24, "neighbours": 2.67, "spins": "opposed", "J_meV": 7.4}, {"pair": "Co–Co", "distance_Å": 4.73, "neighbours": 4, "spins": "parallel", "J_meV": {"from": 4.0, "to": 5.3}}, {"pair": "Co–Co", "distance_Å": 4.9, "neighbours": 0.667, "spins": "parallel", "J_meV": 4.3}, {"pair": "Co–Co", "distance_Å": 4.9, "neighbours": 1.33, "spins": "parallel", "J_meV": -3.3}, {"pair": "Co–Co", "distance_Å": 4.9, "neighbours": 4, "spins": "parallel", "J_meV": -1.5}, {"pair": "Co–Co", "distance_Å": 5.33, "neighbours": 2.67, "spins": "parallel", "J_meV": -1.3}, {"pair": "Co–Co", "distance_Å": 5.33, "neighbours": 2.67, "spins": "opposed", "J_meV": -0.8}, {"pair": "Co–Co", "distance_Å": 5.33, "neighbours": 2.67, "spins": "opposed", "J_meV": 0.4}, {"pair": "Co–Co", "distance_Å": 6.76, "neighbours": 0.667, "spins": "parallel", "J_meV": -3.0}, {"pair": "Co–Co", "distance_Å": 6.76, "neighbours": 1.33, "spins": "parallel", "J_meV": -1.7}]}, "ground_state": {"method": "r²SCAN", "program": "dft", "energy_above_hull_meV_per_atom": 15, "magnetic_order": "ferrimagnetic"}, "notes_on_the_results": {"notes": ["In this calculation it is a metal. The moments on Nb (0.14 μB) and V (0.25 μB) count as induced, and not as spins. Induced moments are by Hirshfeld's partitioning.", "All of one atom's couplings add up to: Co +63.8 meV. In such a sum each counts as positive where it favours this order. The model fades them out between 12 and 24 Å, and each sum is of the faded ones, though the chief couplings are given whole. Couplings that aren't listed change these sums markedly. Pairs that the crystal's symmetry relates have different couplings in this order, which no Heisenberg model on a rigid lattice would give. One cause may be that the order strains the cell, so that the pairs' lengths differ from those listed by up to 0.08 Å. The couplings are therefore averaged, and then add up to: Co −3.69 meV. In the model, parallel spins lie 25 meV per spin below this order, with the structure held.", "Cooled in UppASD, the model ends in a spiral or canted state, 32 meV per spin below this order. In that state the Co–Co pairs at 4.24 Å that are opposed in this order have a mean cosine of +1.00, and the Co–Co pairs at 4.73 Å that are parallel in this order have a mean cosine of 0.00. That is for the averaged couplings. With those that were calculated, a small turn lowers this order's energy markedly, so a canted state or another order may lie lower.", "In a classical Monte Carlo (UppASD) the cooled state orders at 155 K, against 233 K in mean field. Since that state isn't the collinear order that was calculated, neither of its temperatures is given as a value. Couplings from small turns may not hold so far from the calculated order, so they suggest only that turning some spins would lower it. In a ferrimagnet the Curie–Weiss temperature describes only the susceptibility far above the transition, and says little about the transition itself.", "The response is on a k-mesh of 700 points, with a smearing of 0.1 eV.", "A metal's distant couplings converge slowly. In our test on 142 metals of up to 16 atoms, by the force theorem, a k-mesh 1.5 times as fine, with the couplings faded out by 36 Å, changed the mean-field temperature by a median 1%. It changed those stiffnesses and magnon speeds that we would give as values by a median 3%, and one in ten by over 14%, and it reversed the order's stability against small turns in 9 of the metals.", "The remaining notes are on the crystal's structure and ground state.", "In its magnetic order, a distortion strains the crystal by up to 1.6%, which is averaged out in the structure that is given."]}, "run_times": {"this_property": ["r²SCAN single point (12 atoms, 108 k-points, spin-polarised, light settings): 19 s on 4 vCPUs (AMD EPYC).", "r²SCAN single point with exchange couplings (12 atoms, 700 k-points, spin-polarised): 46 min on 16 vCPUs (Intel Xeon).", "UppASD, classical Heisenberg Monte Carlo temperature scan with the model's ground state (6 spins and 6,584 couplings per cell, supercells of some thousands of spins): 10 min on 4 vCPUs (AMD EPYC).", "Together these used 13 vCPU-hours."]}}